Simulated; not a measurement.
{"formula": "Ti3Fe2Pd2As4", "space_group": "Pm", "property": "electric field gradients and quadrupole couplings", "method": {"name": "r²SCAN", "program": "dft", "known_error": "In our tests on 74 crystals, none a known magnet or with a U, 83 quadrupole couplings lay typically 10% from the measured ones, but small ones can be far off, and in four salts with nearly degenerate d orbitals Fe's Mössbauer splittings were mostly 1.6 to 3 times too large."}, "notes": ["The gradients are for atoms at rest. Vzz is the tensor's principal value of largest size. A coupling is the size of eQVzz/h, for the isotope's tabulated quadrupole moment Q (Stone, IAEA, INDC(NDS)-0833, 2021). A site's number counts its element's sites in the structure's order.", "The gradients are those of the magnetic state, whose order, uneven filling of the orbitals or slight distortion can give a site a gradient or an asymmetry that the structure's symmetry forbids. Where it makes a site's atoms differ, the largest is given. An NQR line leaves out the hyperfine field of that order, which would split it.", "The remaining notes are on the crystal's structure and ground state.", "r²SCAN puts the magnetic metals Cr, Fe and Co too low in energy beside many of their compounds, so one that has been made can seem unstable, most of all where that element is among its competing phases.", "r²SCAN can give a metal moments that are too large, or that the real one lacks, and can choose the wrong order."], "caution": "Some of these results are doubtful; see the notes after them.", "values": {"sites": {"Ti1": {"Vzz_1e21_V_per_m2": -2.41, "asymmetry": 0.06, "isotope": "49Ti", "quadrupole_coupling_size_MHz": 14.4, "highest_NQR_line_MHz": 3.08}, "Ti2": {"Vzz_1e21_V_per_m2": -2.62, "asymmetry": 0.25, "isotope": "49Ti", "quadrupole_coupling_size_MHz": 15.6, "highest_NQR_line_MHz": 3.33}, "Ti3": {"Vzz_1e21_V_per_m2": -2.31, "asymmetry": 0.89, "isotope": "49Ti", "quadrupole_coupling_size_MHz": 13.8, "highest_NQR_line_MHz": 2.7}, "Fe1": {"Vzz_1e21_V_per_m2": 2.0, "asymmetry": 0.85}, "Fe2": {"Vzz_1e21_V_per_m2": 3.19, "asymmetry": 0.32}, "Pd1": {"Vzz_1e21_V_per_m2": null}, "Pd2": {"Vzz_1e21_V_per_m2": null}, "As1": {"Vzz_1e21_V_per_m2": 3.28, "asymmetry": 0.04, "Vzz_axis": "towards a neighbouring Pd", "isotope": "75As", "quadrupole_coupling_size_MHz": 24.7, "highest_NQR_line_MHz": 12.3}, "As2": {"Vzz_1e21_V_per_m2": -9.78, "asymmetry": 0.86, "Vzz_axis": "towards a neighbouring Ti", "isotope": "75As", "quadrupole_coupling_size_MHz": 73.6, "highest_NQR_line_MHz": 41.1}, "As3": {"Vzz_1e21_V_per_m2": 9.0, "asymmetry": 0.43, "Vzz_axis": "along c (towards a neighbouring Pd)", "isotope": "75As", "quadrupole_coupling_size_MHz": 67.7, "highest_NQR_line_MHz": 34.9}, "As4": {"Vzz_1e21_V_per_m2": 4.59, "asymmetry": 0.22, "Vzz_axis": "at 31° to its shortest bond (to Fe)", "isotope": "75As", "quadrupole_coupling_size_MHz": 34.5, "highest_NQR_line_MHz": 17.4}}}, "structure": {"cell": {"a": 6.369, "b": 3.737, "c": 7.402, "beta": 92.01}, "sites": [["Ti", "1a", 0, 0, 0], ["Ti", "1a", 0.4979, 0, 0.1309], ["Ti", "1b", 0.5941, 0.5, 0.5016], ["Fe", "1a", 0.4334, 0, 0.7777], ["Fe", "1b", 0.6595, 0.5, 0.8635], ["Pd", "1a", 0.9074, 0, 0.3808], ["Pd", "1b", 0.2055, 0.5, 0.2536], ["As", "1a", 0.3108, 0, 0.4639], ["As", "1a", 0.8149, 0, 0.6979], ["As", "1b", 0.2683, 0.5, 0.9202], ["As", "1b", 0.7832, 0.5, 0.1761]], "relaxed_in": "r²SCAN", "starting_structure": "a calculated one from the Open Quantum Materials Database"}, "ground_state": {"method": "r²SCAN", "program": "dft", "energy_above_hull_meV_per_atom": 26, "magnetic_order": "ferromagnetic"}, "notes_on_the_results": {"notes": ["In 10²¹ V/m², Vzz comes out as −3.37 (asymmetry 0.33) at Pd1 and −0.78 (asymmetry 0.73) at Pd2. That isn't given as a value, since it's what is left of large parts that cancel, on which our codes have disagreed.", "By Löwdin's projections, As2's p orbital along the axis of Vzz holds 1.36 electrons, and the two across it 1.27 each on average; As3's p orbital along the axis of Vzz holds 1.25 electrons, and the two across it 1.34 each on average; As4's p orbital along the axis of Vzz holds 1.31 electrons, and the two across it 1.34 each on average. These counts move charge from anions to cations, so they compare only between sites with like neighbours, and to about 0.03 electron. In our tests an imbalance of under 0.2 electron followed the gradient poorly.", "At Ti1, Ti2, Ti3, Fe1 and Fe2, a coarser mesh of k-points may change the gradient by up to a quarter, or by 0.04 × 10²¹ V/m² where it is small.", "Where the asymmetry is near 1, Vzz's sign and axis say little."]}, "run_times": {"this_property": ["r²SCAN single point with electric field gradients, 2 runs (11 atoms, spin-polarised): 2.2 min (504 k-points) and 3.1 min (1,080 k-points) on 16 vCPUs (AMD EPYC).", "r²SCAN single point (11 atoms, 504 k-points, spin-polarised): 3.1 min on 16 vCPUs (AMD EPYC).", "Together these used 2.3 vCPU-hours."]}}